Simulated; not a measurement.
{"formula": "AgTaO3", "space_group": "R-3c", "property": "elastic stiffness", "method": {"name": "r²SCAN, from the stresses under strains of about 1% with the atoms relaxed, at 0 K", "program": "dft", "known_error": "In our tests of r²SCAN on semiconductors and insulators without moments, the bulk modulus was typically 6% from the measured one (167 crystals), and the shear modulus 4%, mostly too high (57)."}, "notes": ["The constants are the independent ones, in Voigt's notation, with x along a and y in the plane of a and b.", "The first three moduli are a polycrystal's, as Hill's means of Reuss's and Voigt's bounds, and they give the sound speeds and the Debye temperature. The hydrostatic bulk modulus is a single crystal's, in the limit of zero pressure. The minimum conductivity is Cahill's estimate of what vibrations alone would carry in the same solid fully disordered, at high temperature, and isn't the crystal's.", "An elastically stable crystal can still have unstable vibrations.", "The values leave out spin–orbit coupling.", "The remaining notes are on the crystal's structure and ground state.", "r²SCAN puts Cu's and Ag's filled d levels too high, so such a compound's gap is typically 0.8 to 1.5 eV too narrow, and can close."], "structure": {"cell": {"a": 5.522, "c": 13.763}, "sites": [["Ag", "6a", 0, 0, 0.25], ["Ta", "6b", 0, 0, 0], ["O", "18e", 0.442, 0, 0.25]], "relaxed_in": "r²SCAN", "starting_structure": "a calculated one from the Materials Project"}, "values": {"bulk_modulus_GPa": 194, "shear_modulus_GPa": 81.4, "young_modulus_GPa": 214, "poisson_ratio": 0.32, "elastically_stable": true, "elastic_constants_GPa": {"C11": 312, "C12": 115, "C13": 150, "C33": 292, "C44": 80.9, "C14": -28.6}, "density_g_per_cm3": 9.23, "hydrostatic_bulk_modulus_GPa": 194, "bulk_modulus_bounds_GPa": [194, 194], "shear_modulus_bounds_GPa": [77.3, 85.6], "universal_anisotropy_index": 0.54, "bulk_over_shear_modulus": 2.39, "young_moduli_along_x_y_z_GPa": [215, 215, 187], "linear_compressibilities_along_x_y_z_per_TPa": [1.78, 1.78, 1.6], "longitudinal_sound_speed_km_per_s": 5.73, "transverse_sound_speed_km_per_s": 2.97, "mean_sound_speed_km_per_s": 3.32, "debye_temperature_K": 431, "minimum_lattice_thermal_conductivity_W_per_m_K": 1.2}, "measured": ["Measured on AgTaO3 (perovskite type): density 9.244 g/cm³ (X-ray cell volume)."], "ground_state": {"method": "r²SCAN", "program": "dft", "energy_above_hull_meV_per_atom": 0, "magnetic_order": "none"}, "run_times": {"this_property": ["r²SCAN relaxation in a fixed cell for the elastic constants, 4 runs (10 atoms, 196 k-points): from 9 s (4 steps) to 13 s (5 steps) on 16 vCPUs (AMD EPYC), summing to 44 s.", "r²SCAN relaxation in a fixed cell for the elastic constants (10 atoms, 196 k-points, 1 step): 6 s on 4 vCPUs (AMD EPYC).", "Together these used 12 vCPU-minutes."]}}